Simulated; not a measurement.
{"formula": "Rb2TlTaS4", "space_group": "I-4", "property": "Bader charges", "method": {"name": "r²SCAN+rVV10, with Bader's analysis of the density", "program": "our DFT code", "known_error": "In our tests on over 100 crystals, our DFT code's and VASP's mean charges of an element differed by 0.01 e in the median, and by about 0.3 e at most, in perchlorates, where our DFT code's match a calculation with all the electrons."}, "notes": ["A Bader charge is not an oxidation state: in a salt it's usually smaller, and in an alloy it also counts how the atoms share the space.", "Our own script averages the atoms' charges, and gives any maximum of the density on a bond between two like atoms of a non-metal or metalloid to those atoms.", "The values leave out spin–orbit coupling.", "The remaining notes are on the crystal's structure and ground state.", "The gap in r²SCAN+rVV10 is typically 20 to 30% too narrow, by our tests."], "structure": {"cell": {"a": 8.03, "c": 8.273}, "sites": [["Rb", "2a", 0, 0, 0], ["Rb", "2c", 0, 0.5, 0.25], ["Tl", "2b", 0, 0, 0.5], ["Ta", "2d", 0, 0.5, 0.75], ["S", "8g", 0.1578, 0.3253, 0.5963]], "relaxed_in": "r²SCAN+rVV10", "starting_structure": "a calculated one from the Alexandria database"}, "values": {"mean_charges_e": {"Rb": 0.84, "Tl": 0.62, "Ta": 2.08, "S": -1.09}, "mean_basin_volumes_Å3": {"Rb": 30.8, "Tl": 35.6, "Ta": 14.9, "S": 38.4}}, "ground_state": {"method": "r²SCAN+rVV10", "program": "our DFT code", "energy_above_hull_meV_per_atom": 89, "magnetic_order": "none"}, "run_times": {"this_property": ["Our DFT code, r²SCAN+rVV10 single point with Bader charges (8 atoms, 192 k-points): 28 s on 4 vCPUs (Intel Xeon)."]}}